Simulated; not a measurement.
{"step": "H2* → 2 H*", "covered_by": "F*, 14 in the cell, or 13.6 a nm²", "face": "Ir(111)", "about": "Part of a network of reactions for the thermal atomic layer deposition of Ir on itself. The slab was cut from the crystal at rev-vdW-DF2's lattice (a = 3.859 Å), and is 11.1 Å thick, with its lowest 67% of atoms held. In rev-vdW-DF2's tests of this slab with Cl, CO and an adatom, a finer k-mesh than the energies' moved an energy of adsorption by up to 0.02 eV (1.0%), a wider cell (where the site was the same) by 0.05 eV (2.3%), and more held layers by 0.06 eV (2.9%), where the percentages are of those energies' mean size.", "method": "Plane-wave PAW DFT in our DFT code. rev-vdW-DF2 made the structures and vibrations, from starts that learned potentials proposed, and r²SCAN+rVV10, optB88-vdW and RPBE are single points on those structures. optB88-vdW is close kin to rev-vdW-DF2, so their agreement shows little. RPBE has no dispersion, so it binds large fragments too weakly, to the slab and to each other. A star marks what is adsorbed. Energies are electronic, with no zero-point energy unless they say so. PET-MAD ran with D3 dispersion. The slab is Ir96, with its lowest 64 atoms held, in a cell of 1.03 nm² by 27.5 Å, with a dipole correction. Its k-mesh is 2×2 shifted for structures and 3×3 shifted for energies, which are extrapolated from a Gaussian smearing of 0.2 eV. Each energy had a search for lower electronic states. rev-vdW-DF2's also tested for a magnet, and the other methods have spin only where it found one. In a bond or a structure the slab's atoms are marked (s) and the layer's (l), and z is from the slab's highest atom under the layer alone. Atoms count as bonded within 1.22 times the sum of their covalent radii plus 0.1 Å, and hollows of different stacking aren't told apart. Wavenumbers are with the slab held still, so by the reduced mass the stretch of a bond to one of its atoms is too low, by up to about half where that atom is much the lighter. The layer is held still too, so the stretch of a heavy atom's bond to one of its light atoms can be several times too low. The layer's copies are spectators, and whatever the equation names is added to them. Every structure has that same count, which stay whole on the slab but are arranged anew, and its energy is taken against the layer alone, as its own search arranged it, which needn't be the lowest way. What is added can squeeze the spectators into the rest of a small cell, which can cost more than on a wide face at this coverage. Only a metal atom that is added, bare or in a complex, may bond to spectators, and not if one of its ligands is their like. Any other bond to one counts as another species, and so as another step. Whether such a layer would form, or last at a process's temperature, isn't tested here. Each reactant and product is at its lowest found, in a cell of its own with the whole layer. But H2* was sought by landing the free molecule, so a lower form may lie behind a barrier. A path may pass through such a form, and the values still count from the given one.", "the_layer_alone_in_rev-vdW-DF2": {"copies_by_their_bonds": {"F to 1 Ir": 14}}, "search": "The learned potential PET-MAD began 18 scans and 40 guesses with the bonds half made, tried tops in 64 further arrangements of the spectators, and refined the lowest. DFT tried 1 of its lowest paths, and a lower one may exist. Moves between sites, of the spectators too, are taken to be faster than the step.", "known_errors": ["Against 15 barriers of small molecules on Ru, Rh, Ir and NiAl, derived from measurements (three are those of functionals that match molecular beams, one of them RPBE), the mean absolute error was 0.41 eV (46% of the mean size) in rev-vdW-DF2, 0.50 (55%) in r²SCAN+rVV10, 0.35 (39%) in optB88-vdW and 0.16 (18%) in RPBE. On average rev-vdW-DF2 put the 7 from the gas 0.56 eV (77%) too low, the 5 splittings on the surface 0.29 eV (31%) too low and the 3 recombinations 0.28 eV (22%) too high. In rev-vdW-DF2, 29 differences between them of over 0.2 eV (0.87 on average) were 58% off, and 86% had the right sign. So rev-vdW-DF2 missed our pass mark (0.2 eV and 25%, with differences under 50% off and 85% right in sign). RPBE met it. Trends between faces are barely tested. No measured case had a halogen, a precursor or a large ligand, or was on Mo or a silicide.", "That check is of clean faces. Among spectators only two values were checked, water's binding among O on Ru and CO's barrier to burning among O on Rh (with 0.44 of a layer, against the measured 0.5), and the mean absolute error was 0.18 eV (20% of the mean size) in rev-vdW-DF2, 0.33 (37%) in r²SCAN+rVV10, 0.18 (21%) in optB88-vdW and 0.27 (30%) in RPBE. These are too few for a pass.", "A lower arrangement may exist. A fragment that is no step's reactant has seldom had such a start.", "Of 161 random states and tops on covered faces, a search twice as long from another seed found one lower by over 0.1 eV for 29 (18%), by 1.12 eV at most, and only a higher one for 25. It found one for 1 of the 2 that had none.", "In 14 random cases with no spin in the narrower cells, VASP's r²SCAN+rVV10 gave the saddles' heights over their two ends within 0.008 eV of this program's on average (1.0% of their mean size), and 0.04 eV at worst."], "outcome": "The top is a saddle that was converged on DFT's forces, with a negative curvature along its mode. DFT relaxations from its two sides gave the structures before and after it. Those could stop at 0.05 eV/Å, so either may be a shelf and no true minimum.", "top_above_the_reactants_eV": {"covered": {"rev-vdW-DF2": 0.28, "r²SCAN+rVV10": 0.35, "optB88-vdW": 0.32, "RPBE": 0.35, "range": "0.07 eV, 22% of their mean size (0.07 eV without RPBE)"}, "clean": {"rev-vdW-DF2": 0.06, "r²SCAN+rVV10": 0.0, "optB88-vdW": 0.07, "RPBE": 0.16}}, "top_above_the_free_molecule_eV": {"covered": {"rev-vdW-DF2": -0.57, "r²SCAN+rVV10": -0.75, "optB88-vdW": -0.46, "RPBE": -0.14, "range": "0.61 eV, 127% of their mean size (0.29 eV without RPBE)", "signs": "agree"}, "clean": {"rev-vdW-DF2": 0.01, "r²SCAN+rVV10": -0.06, "optB88-vdW": 0.01, "RPBE": 0.18}}, "top_above_the_products_eV": {"covered": {"rev-vdW-DF2": 0.34, "r²SCAN+rVV10": 0.36, "optB88-vdW": 0.36, "RPBE": 0.33, "range": "0.03 eV, 9% of their mean size (0.02 eV without RPBE)"}, "clean": {"rev-vdW-DF2": 1.01, "r²SCAN+rVV10": 1.19, "optB88-vdW": 0.95, "RPBE": 0.93}}, "reaction_energy_eV": {"covered": {"rev-vdW-DF2": -0.06, "r²SCAN+rVV10": 0.0, "optB88-vdW": -0.05, "RPBE": 0.02, "range": "0.08 eV, of values near zero (0.06 eV without RPBE)", "signs": "too near zero to tell"}, "clean": {"rev-vdW-DF2": -0.96, "r²SCAN+rVV10": -1.18, "optB88-vdW": -0.88, "RPBE": -0.77}}, "rise_of_the_top_from_the_clean_face_eV": {"rev-vdW-DF2": -0.58, "r²SCAN+rVV10": -0.69, "optB88-vdW": -0.47, "RPBE": -0.32, "range": "0.37 eV, 72% of their mean size (0.22 eV without RPBE)", "signs": "agree"}, "entrance": "PET-MAD pressed the molecule through the layer onto the slab and lifted it off in several ways, and DFT relaxed only the highest point of the lowest one or two, with the height of its centre held and springs that keep its bonds from stretching far, which can raise it. A point whose layer then moved by over 0.8 Å is passed over, so the easiest way in may be lower. It lay 3.6 Å from the slab, and at -0.11 eV against the free molecule in rev-vdW-DF2. So no clear barrier over the gas was seen, but the potential may hide one further in.", "rates": {"about": "By transition-state theory, at kT/h over the highest in free energy of the top and the two sides, with no tunnelling, diffusion or count of equivalent paths. Where two fragments meet, a constant is per site, and is to be multiplied by both coverages. The adsorbate's atoms vibrate harmonically on a rigid slab, with imaginary modes and those under 50 cm⁻¹ raised to that, which understates the entropy of what is loosely bound. They leave out the layer's own vibrations and the entropy of its arrangements.", "°C": [200, 300, 400], "forward": {"rev-vdW-DF2_zero_point_change_to_the_top_eV": -0.05, "rev-vdW-DF2_prefactor_over_the_top_at_300_°C_per_s": "4.1e+12", "log10_rate_constant_per_s": {"rev-vdW-DF2": [10.1, 10.6, 10.9], "r²SCAN+rVV10": [9.4, 10.0, 10.4], "optB88-vdW": [9.8, 10.3, 10.7], "RPBE": [9.5, 10.0, 10.4], "range": [0.7, 0.6, 0.5], "range_without_RPBE": [0.7, 0.6, 0.5]}}, "backward": {"rev-vdW-DF2_zero_point_change_to_the_top_eV": -0.05, "rev-vdW-DF2_prefactor_over_the_top_at_300_°C_per_s": "7.4e+12", "log10_rate_constant_per_s": {"rev-vdW-DF2": [9.7, 10.3, 10.7], "r²SCAN+rVV10": [9.5, 10.2, 10.6], "optB88-vdW": [9.5, 10.1, 10.5], "RPBE": [9.8, 10.4, 10.8], "range": [0.3, 0.3, 0.3], "range_without_RPBE": [0.2, 0.2, 0.2]}}, "from_the_gas": {"about": "Of an ideal gas that is trapped at every collision, and then either leaves or takes this step, on 15 sites a nm². It assumes a free way to where the path begins, which may be a ready hole in the layer, so the real chance may be orders of magnitude lower.", "collisions_per_site_and_s_at_10_Pa": [57000.0, 52000.0, 48000.0], "log10_chance_per_collision_if_the_way_in_is_free": {"rev-vdW-DF2": [0.0, 0.0, 0.0], "r²SCAN+rVV10": [0.0, 0.0, 0.0], "optB88-vdW": [0.0, 0.0, 0.0], "RPBE": [-0.9, -1.0, -1.1], "range": [0.9, 1.0, 1.1], "range_without_RPBE": [0.0, 0.0, 0.0]}}}, "in_rev-vdW-DF2": {"apart": {"H2*": "H to 1 Ir (×2)", "H*": "H to 1 Ir"}, "along_the_path": {"before": {"eV_against_the_top_on_the_structures_mesh": -0.26, "parting_H1–H2_Å": 0.9, "bonded": "H to 1 Ir (×2)"}, "top": {"eV_against_the_top_on_the_structures_mesh": 0.0, "parting_H1–H2_Å": 2.0, "bonded": "H to 1 Ir (×2)"}, "after": {"eV_against_the_top_on_the_structures_mesh": -0.3, "parting_H1–H2_Å": 2.77, "bonded": "H to 1 Ir (×2)"}}, "at_the_top": {"bonds_to_the_slab_Å": {"H1–Ir(s)": [1.67], "H2–Ir(s)": [1.6]}, "bader_charge_e": 0.09, "bader_charges_e": {"H1": 0.03, "H2": 0.06}, "work_function_eV": {"the_layer_alone": 8.56, "with_it": 8.5}, "wavenumbers_cm-1": "640i 465 585 589 1731 2141", "to_the_nearest_spectators_Å": ["H1–F(l) 2.45", "H2–F(l) 2.46", "H1–F(l) 2.49"], "structure_Å": "H1 0.00 0.00 1.26; H2 1.98 0.02 1.57; Ir(s) -1.03 0.03 -0.06; Ir(s) 1.65 0.04 0.01; F(l) 0.30 -2.35 1.90; F(l) 4.41 0.03 1.90; F(l) 0.29 2.38 1.90"}}, "notes": ["H2* is bound differently on the clean face (no bond to the slab), so the two faces' values are of unlike states.", "On the clean face, the saddle's mode hardly changes the reacting H–H distance, so it's mainly another motion, such as a turn, a slide or an approach to the slab.", "The two faces' tops are bound in unlike ways, so their difference includes a change of path."], "doubts": ["Some of these results are doubtful; see the notes after them."], "notes_on_the_results": {"doubts": ["The clean face's top has a second imaginary mode, of 129i cm⁻¹, so a lower structure may lie near."]}, "run_times": ["a search for a fragment's layers with the learned potential PET-MAD (118 atoms): 2,085 s on 16 vCPUs (AMD EPYC).", "anneals by molecular dynamics, and relaxations with a learned potential, and not DFT (110 atoms): 94 s on one shared H100.", "relaxations with a learned potential, and not DFT (110 atoms): 1 s on one shared H100.", "rev-vdW-DF2 relaxation of a slab in our DFT code, 4 runs (110 atoms): 66 to 93 s each on 16 vCPUs (AMD EPYC).", "rev-vdW-DF2 single point on a slab in our DFT code, with a search for lower electronic states, 3 runs (110 to 112 atoms): 64 to 1,424 s each on 16 vCPUs (AMD EPYC, Intel Xeon).", "a search for a fragment's poses with the learned potential PET-MAD (98 atoms): 132 s on 16 vCPUs (AMD EPYC).", "a search for a step's saddles with the learned potential PET-MAD, 2 runs (98 to 112 atoms): 1,114 to 1,785 s each on 16 vCPUs (AMD EPYC).", "a search for a fragment's poses among spectators with the learned potential PET-MAD (112 atoms): 826 s on 16 vCPUs (Intel Xeon).", "rev-vdW-DF2 search for a saddle and its ends in our DFT code, with the learned potential PET-MAD choosing the steps (112 atoms): 1,339 s on 16 vCPUs (Intel Xeon).", "r²SCAN+rVV10 single point on a slab in our DFT code, with a search for lower electronic states, 2 runs (110 to 112 atoms): 309 to 813 s each on 16 vCPUs (AMD EPYC, Intel Xeon).", "optB88-vdW single point on a slab in our DFT code, with a search for lower electronic states, 2 runs (110 to 112 atoms): 61 to 171 s each on 16 vCPUs (AMD EPYC, Intel Xeon).", "RPBE single point on a slab in our DFT code, with a search for lower electronic states, 2 runs (110 to 112 atoms): 54 to 120 s each on 16 vCPUs (AMD EPYC, Intel Xeon).", "rev-vdW-DF2 force constants of an adsorbate by finite differences in our DFT code (112 atoms): 225 s on 16 vCPUs (AMD EPYC)."]}